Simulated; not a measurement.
{"formula": "CrPd15Zn4", "space_group": "P4/mmm", "property": "orbital make-up of the electronic states", "method": {"name": "r²SCAN, with Löwdin's projections of the states", "program": "our DFT code", "known_error": "In our tests on 61 crystals, our DFT code and VASP agreed within 0.05 eV on a centre and 1 point on a share nine times in ten, but another choice of orbitals often changes a share by 10 to 60% of itself, and typically moves a centre by 0.1 eV, or by 0.3 for an early metal's d and 0.7 for a metal's p."}, "notes": ["Our DFT code projects the states on free atoms' orbitals, made orthogonal by Löwdin's method, and our own script averages over energy, so counts and shares are approximate.", "A shell's centre is the mean energy of the middle 80% of its filled states, over all its element's atoms, and its marks are the means around their 10% and 90% points. Its count includes its share of the bonds, so a formally empty shell has one too.", "In our tests against measurement (in arXiv:1505.05245 and arXiv:2007.11150), r²SCAN put the d states of Zn and Cd 1.6 to 3.2 eV too high.", "Energies are from the Fermi level, and states are counted down to −12 eV, or −17 for Cr 3d and Zn 3d. A shell may have gaps between its marks, so its centre is a mean and needn't be a level. Weight in a distant band can pull a mark far out, and the centre too.", "Densities of states are of both spins, and are converged to about 5%, except beside narrow peaks and in dips. Those at the Fermi level are averaged over about 0.1 eV, so beside a steep edge they take in its tail.", "The rest of the states lies in shells that aren't named, such as most elements' outer s, or in no orbital, as between the atoms. Most metals' empty p shells aren't projected on, so their neighbours' counts and shares take in part of that weight.", "The remaining notes are on the crystal's structure and ground state.", "r²SCAN puts the magnetic metals Cr, Fe and Co too low in energy beside many of their compounds, so one that has been made can seem unstable, most of all where that element is among its competing phases.", "r²SCAN can give a metal moments that are too large, or that the real one lacks, and can choose the wrong order."], "structure": {"cell": {"a": 3.872, "c": 19.421}, "sites": [["Cr", "1a", 0, 0, 0], ["Pd", "1c", 0.5, 0.5, 0], ["Pd", "2e", 0, 0.5, 0.5], ["Pd", "2h", 0.5, 0.5, 0.2001], ["Pd", "2h", 0.5, 0.5, 0.4003], ["Pd", "4i", 0, 0.5, 0.1005], ["Pd", "4i", 0, 0.5, 0.3006], ["Zn", "2g", 0, 0, 0.2018], ["Zn", "2g", 0, 0, 0.4001]], "relaxed_in": "r²SCAN", "starting_structure": "a calculated one from the Alexandria database"}, "values": {"filled_shells": {"Cr 3d": {"electrons_per_atom": 4.8, "centre_eV": -1.85, "lower_mark_eV": -4.3, "upper_mark_eV": -0.3}, "Pd 4d": {"electrons_per_atom": 9.4, "centre_eV": -2.66, "lower_mark_eV": -4.6, "upper_mark_eV": -0.8}, "Zn 3d": {"electrons_per_atom": 10.0, "centre_eV": -7.0, "lower_mark_eV": -7.1, "upper_mark_eV": -6.4}}, "states_at_the_fermi_level_per_eV_per_atom": 1.03, "mean_states_per_eV_per_atom_in_ranges_from_the_fermi_level": {"−1.5 to 0 eV": 1.38, "−0.3 to 0 eV": 1.17, "0 to 0.3 eV": 0.75, "0 to 1.5 eV": 0.35}, "shares_at_the_fermi_level_percent": {"Pd 4d": 78, "Cr 3d": 6, "the rest": 15}, "states_at_the_fermi_level_per_eV_per_atom_of_its_element": {"Cr 3d": 1.23, "Pd 4d": 1.08, "Zn 3d": 0.015}}, "ground_state": {"method": "r²SCAN", "program": "our DFT code", "energy_above_hull_meV_per_atom": 35, "magnetic_order": "antiferromagnetic"}, "notes_on_the_results": {"notes": ["Within 1.5 eV of the Fermi level the density of states, per eV and atom and averaged over about 0.1 eV, is highest (2.42) at −1.45 eV. Within 1.5 eV of the Fermi level it is lowest (0.16) at the upper end of that range."]}, "run_times": {"this_property": ["Our DFT code, r²SCAN single point with density of states (40 atoms, 147 k-points, 576-point k-mesh for the density of states, spin-polarised): 16 min on 16 vCPUs (Intel Xeon)."]}}